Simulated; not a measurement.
{"formula": "La3ScAu2", "space_group": "Ibam", "property": "electric field gradients and quadrupole couplings", "method": {"name": "r²SCAN", "program": "dft", "known_error": "These runs use's own PAW data, which differ from the ground state's."}, "notes": ["The gradients are for atoms at rest. Vzz is the tensor's principal value of largest size. A coupling is the size of eQVzz/h, for the isotope's tabulated quadrupole moment Q (Stone, IAEA, INDC(NDS)-0833, 2021). A site's number counts its element's sites in the structure's order.", "Spin–orbit coupling is left out, which can move the gradients at and beside Au. In our tests it moved some heavy elements' by next to nothing, and Bi's in Bi₂Se₃ by over half."], "caution": "Some of these results are doubtful; see the notes after them.", "structure": {"cell": {"a": 7.107, "b": 14.444, "c": 6.949}, "sites": [["La", "4a", 0, 0, 0.25], ["La", "8j", 0.2126, 0.3093, 0], ["Sc", "4b", 0.5, 0, 0.25], ["Au", "8j", 0.217, 0.6069, 0]], "relaxed_in": "r²SCAN", "starting_structure": "a calculated one from the Alexandria database"}, "values": {"sites": {"La1": {"Vzz_1e21_V_per_m2": 14.0, "asymmetry": 0.45, "isotope": "139La", "quadrupole_coupling_size_MHz": 69.9, "highest_NQR_line_MHz": 14.7}, "La2": {"Vzz_1e21_V_per_m2": 6.73, "asymmetry": 0.76, "isotope": "139La", "quadrupole_coupling_size_MHz": 33.5, "highest_NQR_line_MHz": 6.74}, "Sc": {"Vzz_1e21_V_per_m2": -2.0, "asymmetry": 0.28, "isotope": "45Sc", "quadrupole_coupling_size_MHz": 10.6, "highest_NQR_line_MHz": 2.26}, "Au": {"Vzz_1e21_V_per_m2": -11.3, "asymmetry": 0.32, "Vzz_axis": "along c", "isotope": "197Au", "quadrupole_coupling_size_MHz": 149, "highest_NQR_line_MHz": 75.8}}}, "ground_state": {"method": "r²SCAN", "program": "dft", "energy_above_hull_meV_per_atom": 51, "magnetic_order": "none"}, "notes_on_the_results": {"notes": ["By Löwdin's projections in the DFT code, Au's d orbitals hold 9.50 electrons, and dxy + dx²−y² − (dxz + dyz)/2 − dz² is −0.01, with z along the axis of Vzz. These counts move charge from anions to cations, so they compare only between sites with like neighbours, and to about 0.03 electron. A positive imbalance makes Vzz more positive, but uneven p orbitals, which aren't counted, often outweigh it.", "The gradient at Au is less sure than the known error says. Those of linear gold(I) were 11 to 38% too small, and those of square-planar gold(III) up to 1.9 mm/s off, most of all where the measured one is near zero.", "At La1, La2 and Sc, a coarser mesh of k-points may change the gradient by up to a quarter, or by 0.04 × 10²¹ V/m² where it is small."]}, "run_times": {"this_property": ["r²SCAN single point with electric field gradients (12 atoms, 600 k-points): 72 s on 4 vCPUs (Intel Xeon).", "r²SCAN single point with electric field gradients on a coarser k-mesh as a check (12 atoms, 245 k-points): 34 s on 4 vCPUs (Intel Xeon).", "r²SCAN single point (12 atoms, 245 k-points): 16 s on 16 vCPUs (Intel Xeon).", "Together these used 11 vCPU-minutes."]}}